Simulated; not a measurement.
{"formula": "Ra2CaReO6", "space_group": "Fm-3m", "property": "relaxed structure and formation energy", "method": {"name": "r²SCAN", "program": "dft", "known_error": "On oxides and halides in our tests, it missed measured formation enthalpies by 0.07 eV per atom and volumes by 1% on average."}, "notes": ["A learned potential took the relaxation's first steps, and DFT finished it. No distortion of lower symmetry was looked for, except any that an order of spins or orbitals brings, so the crystal may be unstable against one.", "The values with spin–orbit coupling rest on a further run, with no atom moved and the spins started along c. All the others leave it out.", "The hull is built from a list of measured and predicted phases of these elements, in the same method. Most of those were relaxed by a learned potential and then loosely by DFT, which in a few left the potential's cell as it was.", "In our tests the cohesive energies of 22 transition metals missed by 0.4 eV per atom on average, and a compound carries its elements' errors in proportion.", "The states at the Fermi level are averaged over about 0.1 eV.", "The formation energy is relative to bcc Ra, fcc Ca, hcp Re and O₂ molecules.", "Our list of phases has no other structure of this formula, so none was compared.", "Nearly all the compounds of Ra from which the hull is built are copies of like elements' compounds, so a missing competing phase is likelier than usual.", "Radium has no stable isotope, so this crystal is radioactive.", "Without a U, r²SCAN can turn an insulating oxide or halide with moments into a metal.", "The magnetic orders were compared without spin–orbit coupling, which is strong on Re, and can change which is lowest.", "r²SCAN can give a metal moments that are too large, or that the real one lacks, and can choose the wrong order."], "caution": "Some of these results are doubtful; see the notes after them.", "values": {"formation_energy_eV_per_atom": -2.722, "energy_above_hull_meV_per_atom": 0, "cohesive_energy_eV_per_atom": 5.68, "band_gap_eV": 0.0, "states_at_fermi_level_per_eV_per_atom": 0.34, "unenhanced_sommerfeld_coefficient_mJ_per_K2_per_mol_of_atoms": 0.81, "density_g_per_cm3": 8.46, "volume_Å3_per_atom": 15.2, "magnetic_order": "ferromagnetic", "kind_of_order_is_decided_in_this_method": true, "net_moment_μB_per_formula_unit": 1.0, "formation_energy_with_spin_orbit_eV_per_atom": -2.717, "band_gap_with_spin_orbit_eV": 0.0, "states_at_fermi_level_with_spin_orbit_per_eV_per_atom": 0.3, "dimensions_of_bonding": 3, "is_polar": false, "nearest_neighbours_Å": {"Re–O": 1.92, "Ca–O": 2.31, "Ra–O": 3.0}, "neighbours": {"Ra": "12 O at 3.00 Å [RaO₁₂ cuboctahedron]", "Ca": "6 O at 2.31 Å [CaO₆ octahedron]", "Re": "6 O at 1.92 Å [ReO₆ octahedron]", "O": "1 Re at 1.92 Å, 1 Ca at 2.31 Å and 4 Ra at 3.00 Å"}, "shortest_distances_of_other_pairs_Å": {"Ra–Ca": 3.67, "Ra–Re": 3.67}, "lowest_mixture_of_other_formulas": [{"formula": "Ra2ReO5", "space_group": "Pnma", "share_of_atoms": 0.8, "formation_energy_eV_per_atom": -2.497, "structure_is_by_analogy": true}, {"formula": "CaO", "space_group": "Fm-3m", "share_of_atoms": 0.2, "formation_energy_eV_per_atom": -3.219, "structure_is_from": "the Materials Project"}], "energy_above_that_mixture_meV_per_atom": -80}, "structure": {"cell": {"a": 8.472}, "sites": [["Ra", "8c", 0.25, 0.25, 0.25], ["Ca", "4a", 0, 0, 0], ["Re", "4b", 0.5, 0.5, 0.5], ["O", "24e", 0.2728, 0, 0]], "relaxed_in": "r²SCAN", "before_relaxation": {"source": "a guess, made by putting other elements into another crystal's structure, with its cell estimated from like compounds, by learned potentials and a fit to DFT's volumes", "space_group": "Fm-3m", "cell": {"a": 8.445}, "sites": [["Ra", "8c", 0.25, 0.25, 0.25], ["Ca", "4a", 0, 0, 0], ["Re", "4b", 0.5, 0.5, 0.5], ["O", "24e", 0.2703, 0, 0]]}}, "notes_on_the_results": {"notes": ["Through its 12 O, Ra shares faces with 6 Ra, 4 Ca and 4 Re, and corners with 12 Ra. Through its 6 O, Ca shares faces with 8 Ra, and corners with 6 Re. Through its 6 O, Re shares faces with 8 Ra, and corners with 6 Ca.", "The relaxed crystal is itself among the listed phases, one built by analogy with a form of Ba₂CaReO₆.", "The Re ions lie on a symmetry axis and, by a rough count from the net moment, may have their d level partly filled. Uniform strains that split it led to no clearly lower state, but no run started from a Jahn–Teller distortion that alternates from ion to ion. So r²SCAN could have missed a gap that needs such a distortion, or an order of the orbitals or charges."]}, "run_times": {"relaxation_and_ground_state": ["The learned potential PET-MAD, first guess at the structure, which DFT may not use (10 atoms): 13 s on 4 vCPUs (AMD EPYC).", "r²SCAN single point, 12 runs: from 9 s (10 atoms, 6×6×6 k-mesh, light settings) to 58 s (20 atoms, 108 k-points, spin-polarised, light settings) on 4 vCPUs (Intel Xeon), summing to 5.1 min.", "r²SCAN single point, 4 runs (spin-polarised): from 10 s (20 atoms, 108 k-points, light settings) to 1.9 min (40 atoms, 216 k-points) on 16 vCPUs, summing to 2.9 min.", "r²SCAN relaxation, 3 runs (spin-polarised, 5 steps): from 13 s (10 atoms, 7×7×7 k-mesh) to 4.4 min (40 atoms, 100 k-points) on 16 vCPUs, summing to 6.1 min.", "r²SCAN single point with band energies (10 atoms, 864 k-points, bands at 68 k-points, spin-polarised): 15 s on 16 vCPUs (Intel Xeon).", "r²SCAN single point with band energies, 2 runs (10 atoms, 864 k-points, spin-polarised): 47 s (bands at 11 k-points) and 64 s (bands at 12 k-points) on 4 vCPUs (Intel Xeon).", "r²SCAN single point with density of states (10 atoms, 5×5×5 k-mesh, 10×10×10 k-mesh for the density of states, spin-polarised): 23 s on 4 vCPUs (Intel Xeon).", "r²SCAN+SOC single point with density of states (10 atoms, 5×5×5 k-mesh, 10×10×10 k-mesh for the density of states): 66 s on 16 vCPUs (AMD EPYC).", "Together these used 3.2 vCPU-hours."]}}